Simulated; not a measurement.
{"formula": "BaSiO3", "space_group": "R-3m", "property": "Seebeck coefficient against doping and temperature", "of": {"carriers": "electrons"}, "method": {"name": "Boltzmann equation at a constant relaxation time, on HSE06's bands with spin–orbit coupling, as our own script fitted them to its levels and r²SCAN's", "program": "The DFT code and BoltzTraP2 26.3.1"}, "notes": ["BoltzTraP2 interpolated the bands from 81 k-points that symmetry leaves distinct, and misses further points near the edges by about 1 meV.", "Each mass is that of one parabolic band with as many electrons and the same conductivity or Seebeck coefficient.", "The values without an axis are for grains of all orientations side by side.", "While one sign of carrier conducts, the coefficient depends on how the relaxation time changes with energy, and not on its length. The second set of values has scattering in proportion to the density of states, which in doped crystals missed measurements by more, nearly always falling short, and sometimes had the wrong sign.", "The highest power factor is sought among the dopings of 10¹⁷ to 10²¹ per cm³ that give the coefficient the carriers' own sign, and leave the Fermi level within 0.5 eV of the gap.", "Doping only moves the Fermi level in the static crystal's bands, which is crude at 10²¹ per cm³. Phonon drag and polarons are left out, and whether the crystal can be so doped or so heated isn't calculated.", "The remaining notes are on the crystal's structure and ground state.", "A real form can lie above another if it is made at high pressure or temperature. DFT can also misrank two forms, as r²SCAN puts rutile above anatase, and hcp Co above bcc.", "The gap in r²SCAN is typically 20 to 30% too narrow, by our tests."], "caution": "Some of these results are doubtful; see the notes after them.", "values": {"net_doping_per_cm3": [1e+18, 1e+19, 1e+20, 1e+21], "seebeck_coefficient_microvolt_per_K": {"300 K": [-384, -196, -61, null], "600 K": [-477, -282, -114, null], "900 K": [-533, -337, -158, null]}, "seebeck_coefficient_with_scattering_by_density_of_states_microvolt_per_K": {"300 K": [-334, -152, -36, null], "600 K": [-424, -231, -72, null], "900 K": [-476, -280, -106, null]}, "seebeck_coefficient_by_axis_microvolt_per_K": {"a": {"300 K": [-386, -197, -63, null], "600 K": [-479, -284, -118, null], "900 K": [-537, -341, -162, null]}, "c": {"300 K": [-380, -192, -55, null], "600 K": [-467, -272, -101, null], "900 K": [-515, -318, -134, null]}}, "conductivity_over_relaxation_time_1e18_per_ohm_m_s": {"300 K": [0.067, 0.67, 6.3, null], "600 K": [0.065, 0.64, 6.1, null], "900 K": [0.062, 0.62, 5.9, null]}, "conductivity_over_relaxation_time_by_axis_1e18_per_ohm_m_s": {"a": {"300 K": [0.08, 0.8, 7.6, null], "600 K": [0.078, 0.78, 7.5, null], "900 K": [0.076, 0.76, 7.4, null]}, "c": {"300 K": [0.041, 0.4, 3.5, null], "600 K": [0.038, 0.37, 3.3, null], "900 K": [0.034, 0.34, 3.0, null]}}, "fermi_level_above_the_conduction_band_bottom_eV": {"300 K": [-0.05, 0.02, 0.17, null], "600 K": [-0.16, -0.03, 0.16, null], "900 K": [-0.29, -0.1, 0.13, null]}, "conductivity_mass_in_electron_masses": {"300 K": [0.42, 0.42, 0.45, null], "600 K": [0.44, 0.44, 0.46, null], "900 K": [0.45, 0.46, 0.48, null]}, "seebeck_mass_in_electron_masses": {"300 K": [0.43, 0.43, 0.45, null], "600 K": [0.44, 0.44, 0.46, null], "900 K": [0.45, 0.45, 0.47, null]}, "highest_power_factor_over_relaxation_time_1e10_W_per_m_K2_s": {"300 K": 2.8, "600 K": 8.1, "900 K": 15}, "doping_at_that_power_factor_per_cm3": {"300 K": 3e+19, "600 K": 8e+19, "900 K": 2e+20}, "seebeck_coefficient_at_that_power_factor_microvolt_per_K": {"300 K": -128, "600 K": -126, "900 K": -122}, "gap_of_these_bands_eV": 5.32}, "structure": {"cell": {"a": 5.552, "c": 19.967}, "sites": [["Ba", "3a", 0, 0, 0], ["Ba", "6c", 0, 0, 0.2135], ["Si", "3b", 0, 0, 0.5], ["Si", "6c", 0, 0, 0.3806], ["O", "9e", 0.5, 0, 0], ["O", "18h", 0.1413, 0.8587, 0.5583]], "relaxed_in": "r²SCAN", "starting_structure": "a calculated one from the Materials Project"}, "ground_state": {"method": "r²SCAN", "program": "dft", "energy_above_hull_meV_per_atom": 256, "magnetic_order": "none"}, "notes_on_the_results": {"notes": ["The bands are r²SCAN's, corrected by a fit to HSE06's own levels at 39 k-points. Near the edges the fit misses a point that is left out of it by about 2 meV, on average.", "The bands have a gap of 5.32 eV, against a gap of 4.32 eV in r²SCAN with spin–orbit coupling.", "Within 0.3 eV of their bottom, the conduction bands have minima at Γ (one valley).", "A null Seebeck coefficient at one doping is where the Fermi level would lie over 0.5 eV beyond the gap, which wasn't calculated.", "The remaining notes are on the crystal's structure and ground state.", "The crystal lies 256 meV per atom above another structure of this formula, one from the Materials Project in space group C2/c."], "on_the_method": {"known_error": "In our only tests with gaps over 1 eV in r²SCAN, on three oxides and TiCoSb, whose gaps reach 2.2 eV, it fell short of all 14 measured coefficients, typically by a third."}}, "run_times": {"this_property": ["r²SCAN+SOC single point with band energies, 4 runs (15 atoms, 4×4×4 k-mesh): from 9 s (bands at 5 k-points) to 16 s (bands at 59 k-points) on 16 vCPUs (AMD EPYC), summing to 53 s.", "Gaussian-process model of a hybrid's correction to the bands, 3 runs: 1 s each on 4 vCPUs (AMD EPYC), summing to 3 s.", "HSE06+SOC single point with band energies, 2 runs (15 atoms, 25 k-points, light settings): 88 s (bands at 19 k-points) and 1.7 min (bands at 15 k-points) on 16 vCPUs (AMD EPYC).", "BoltzTraP2, band interpolation and Boltzmann transport (15 atoms, 10 bands, 81 irreducible k-points): 5 s on 4 vCPUs (AMD EPYC).", "BoltzTraP2, band interpolation and search for valleys (15 atoms, 10 bands, 81 irreducible k-points): 2 s on 4 vCPUs (AMD EPYC).", "Together these used 66 vCPU-minutes."]}}